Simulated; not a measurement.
{"formula": "Y2Co3", "space_group": "Immm", "property": "relaxed structure and formation energy", "method": {"name": "r²SCAN", "program": "dft", "known_error": "On magnetic metals in our tests, it missed measured formation enthalpies by 0.08 eV per atom and volumes by 2% on average. Its competing phases and elements may have used any of our builds. Put on one zero, their energies agreed within 0.13 meV per atom in nine of ten, but about one magnetic run in fifty ended in another state."}, "notes": ["A learned potential took the relaxation's first steps, and DFT finished it. No distortion of lower symmetry was looked for, except any that an order of spins or orbitals brings, so the crystal may be unstable against one.", "The hull is built from a list of measured and predicted phases of these elements, in the same method. Most of those were relaxed by a learned potential and then loosely by DFT, which in a few left the potential's cell as it was.", "In our tests the cohesive energies of 22 transition metals missed by 0.4 eV per atom on average, and a compound carries its elements' errors in proportion.", "The states at the Fermi level are averaged over about 0.1 eV.", "A label such as Co1 counts that element's sites, in the structure's order.", "The formation energy is relative to hcp Y (ferromagnetic in r²SCAN, unlike the real metal; the moments lower that metal by about 40 meV per Y atom) and ferromagnetic fcc Co (lower in r²SCAN than its usual form).", "r²SCAN puts the magnetic metals Cr, Fe and Co too low in energy beside many of their compounds, so one that has been made can seem unstable, most of all where that element is among its competing phases. In our tests, the formation energies of CoSb, Co₂P, Zr₂Co, HfCo₂, FeGe, FeSi and Cr₃Si lay about 0.1 to 0.2 eV per atom above measured ones, but those of Pt's alloys with Cr or Fe (CrPt₃, FePt, FePt₃ and Fe₃Pt) lay about as far below.", "r²SCAN can give a metal moments that are too large, or that the real one lacks, and can choose the wrong order."], "values": {"formation_energy_eV_per_atom": -0.131, "energy_above_hull_meV_per_atom": 0, "cohesive_energy_eV_per_atom": 4.61, "band_gap_eV": 0.0, "states_at_fermi_level_per_eV_per_atom": 0.53, "unenhanced_sommerfeld_coefficient_mJ_per_K2_per_mol_of_atoms": 1.24, "density_g_per_cm3": 6.58, "volume_Å3_per_atom": 17.91, "magnetic_order": "antiferromagnetic", "kind_of_order_is_decided_in_this_method": true, "net_moment_μB_per_formula_unit": 0.0, "dimensions_of_bonding": 3, "is_polar": false, "nearest_neighbours_Å": {"Co–Co": 2.38, "Y–Co": 2.94}, "neighbours": {"Y": "10 Co (8 at 2.94 to 2.98 and 2 at 3.44 Å) and 5 Y (1 at 3.35 and 4 at 3.37 Å)", "Co1": "4 Co at 2.44 Å and 8 Y (4 at 2.94 and 4 at 3.44 Å) [icosahedron]", "Co2": "4 Co (1 at 2.38, 2 at 2.44 and 1 at 2.45 Å) and 6 Y (4 at 2.95 and 2 at 2.98 Å)"}, "lowest_mixture_of_other_formulas": [{"formula": "YCo", "space_group": "R-3m", "share_of_atoms": 0.56, "formation_energy_eV_per_atom": -0.116, "structure_is_from": "the Materials Project"}, {"formula": "Y3Co8", "space_group": "Im-3m", "share_of_atoms": 0.44, "formation_energy_eV_per_atom": -0.14, "structure_is_by_analogy": true}], "energy_above_that_mixture_meV_per_atom": -4}, "structure": {"cell": {"a": 4.221, "b": 4.833, "c": 8.778}, "sites": [["Y", "4i", 0, 0, 0.3091], ["Co", "2b", 0, 0.5, 0.5], ["Co", "4g", 0, 0.2539, 0]], "relaxed_in": "r²SCAN", "before_relaxation": {"source": "a calculated one from the Alexandria database", "space_group": "Immm", "cell": {"a": 4.09, "b": 4.99, "c": 8.7}, "sites": [["Y", "4i", 0, 0, 0.3053], ["Co", "2b", 0, 0.5, 0.5], ["Co", "4g", 0, 0.2611, 0]]}}, "notes_on_the_results": {"notes": ["Another structure of this formula, one built by analogy with a form of Nd₂Co₃, in space group Cmce, lies 24 meV per atom above the crystal."]}, "run_times": {"relaxation_and_ground_state": ["The learned potential PET-OMat, first guess at the structure, which DFT may not use (5 atoms): 18 s on 4 vCPUs (Intel Xeon).", "r²SCAN single point, 11 runs: from 8 s (5 atoms, 120 k-points, spin-polarised) to 50 s (5 atoms, 432 k-points, spin-polarised, light settings) on 4 vCPUs (Intel Xeon), summing to 4.4 min.", "r²SCAN single point, 6 runs (10 atoms, spin-polarised): from 8 s (240 k-points, light settings) to 23 s (216 k-points, light settings) on 16 vCPUs, summing to 94 s.", "r²SCAN relaxation, 4 runs (spin-polarised): from 8 s (10 atoms, 210 k-points, 5 steps) to 23 s (10 atoms, 240 k-points, 4 steps) on 16 vCPUs, summing to 62 s.", "r²SCAN single point (10 atoms, 240 k-points, spin-polarised, light settings): 95 s on 16 vCPUs (AMD EPYC).", "r²SCAN single point with band energies (10 atoms, 480 k-points, bands at 240 k-points, spin-polarised): 25 s on 16 vCPUs (AMD EPYC).", "Together these used 92 vCPU-minutes."]}}